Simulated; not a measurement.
{"formula": "K4RhSbCl12", "space_group": "P4/mmm", "property": "refractive index and optical absorption", "method": {"name": "r²SCAN+rVV10 by independent particles, moved to HSE06's gap, without excitons, local fields, phonons or spin–orbit coupling", "program": "dft"}, "notes": ["The onsets share the error of HSE06's gap. In our tests on 13 compounds of Ru, Rh or Os without moments, to which it gave under 2.3 eV, HSE06's gap was always wider than the measured one, by 0.35 eV on average."], "caution": "Some of these results are doubtful; see the notes after them.", "values": {"refractive_index_at_long_wavelengths": 1.87, "electronic_permittivity": 3.49, "refractive_index_at_589_nm": 1.78, "refractive_index_at_589_nm_by_polarisation": {"across c": 1.88, "along c": 1.59}, "birefringence_at_long_wavelengths": 0.039, "birefringence_at_589_nm": 0.287, "abbe_number": null, "onset_of_direct_absorption_at_1_per_μm_eV": 1.63, "onset_above_band_gap_eV": 0.29, "onset_of_direct_absorption_at_10_per_μm_eV": 3.4, "direct_absorption_at_589_nm_per_μm": 6.6, "efficiency_of_an_ideal_solar_cell_0.5_μm_thick_by_direct_absorption_percent": 17.7}, "structure": {"cell": {"a": 6.865, "c": 9.885}, "sites": [["K", "4i", 0, 0.5, 0.2132], ["Rh", "1a", 0, 0, 0], ["Sb", "1d", 0.5, 0.5, 0.5], ["Cl", "2g", 0, 0, 0.2382], ["Cl", "2h", 0.5, 0.5, 0.2576], ["Cl", "4j", 0.2419, 0.2419, 0], ["Cl", "4k", 0.2545, 0.2545, 0.5]], "relaxed_in": "r²SCAN+rVV10", "starting_structure": "a guess, made by putting other elements into another crystal's structure, and relaxing or resizing it with learned potentials"}, "ground_state": {"method": "r²SCAN+rVV10", "program": "dft", "energy_above_hull_meV_per_atom": 0, "magnetic_order": "none"}, "notes_on_the_results": {"notes": ["The shift to HSE06's gap, of 1.13 eV, is probably set by d or f levels. It would then be false for the other transitions, and this spectrum far from the real one.", "Every transition is moved up by 1.13 eV, which makes the least direct gap 1.58 eV, as in HSE06. The band gap in HSE06 is 1.34 eV, and without phonons nothing is absorbed between the two. The calculated cell is nearly 2 copies of a smaller one, whose bands it folds together, so the least direct gap here may be an indirect gap of that smaller cell.", "The transition across r²SCAN+rVV10's least direct gap, at Γ in this cell's folded zone, is forbidden or nearly so: its Kane energy 2|p|²/m is under 0.01 eV. No transition at that point up to 3.0 eV higher has a mean Kane energy of 1 eV.", "The polarisations' onsets lie close together: their spread, from where one reaches 1 per μm to where all do, is 0.01 eV.", "Up to 9 eV, the mean ε₂, smoothed by 0.1 eV, has 5 peaks, of which the lowest in energy and the most prominent are 0.92 at 2.0 eV, 3.7 at 5.2 eV, 2.5 at 6.6 eV and 3.2 at 7.8 eV.", "Light of 589 nm lies above the direct gap, so the index there is the real part of a complex one, which we haven't tested and which can change fast with the wavelength. The mean index doesn't rise from 656 nm to 486, where it is 1.94 and 1.85, so it has no Abbe number.", "The mean indices, the absorption, its onsets and the efficiency are from n and k averaged over the three principal polarisations, whose permittivities are the eigenvalues of the complex tensor. The electronic permittivity is the mean of those eigenvalues in the static limit, and so needn't be the mean index squared. At 589 nm the three polarisations have indices of 1.59, 1.88 and 1.88, and coefficients 4πk/λ of 14, 3.0 and 3.0 per μm. Where the polarisations differ much, a real film or powder can be far from their mean, depending on its grains' size and orientation.", "Sunlight (AM1.5G) offers 34.9 mA/cm² above the band gap of 1.34 eV, of which a film 500 nm thick on a mirror, with no reflection at its front, absorbs 18.7 by direct transitions. With only the radiative loss of a perfect absorber with that gap, a film's efficiency would be 17.7%. That is as uncertain as the absorption near the edge.", "The shift exceeds the gap that it corrects, so the strength of the absorption near the edge is uncertain. If p, d or f levels of Sb form a band edge, spin–orbit coupling mixes them, which can brighten a weak or forbidden transition, though not one that parity forbids.", "The remaining notes are on the crystal's structure and ground state.", "In r²SCAN+rVV10, a gap as narrow as this crystal's is often half the real one, or less."], "on_the_method": {"known_error": "In our test on pyrite, in which so large a shift was set by d levels, this method put the edge of absorption over 1 eV too high."}}, "run_times": {"this_property": ["HSE06 single point (18 atoms, 32 k-points): 14 s on 16 vCPUs (AMD EPYC).", "r²SCAN+rVV10 single point with independent-particle optics (18 atoms, 72 k-points, 166 bands, k·p interpolation between the k-points): 2.1 min on 4 vCPUs (Intel Xeon).", "r²SCAN+rVV10 single point with independent-particle optics (18 atoms, 72 k-points, 1 k-point for the optics, 28 empty bands): 71 s on 4 vCPUs (Intel Xeon).", "Together these used 17 vCPU-minutes."]}}